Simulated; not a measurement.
{"series": "Guests between the atoms in Si2ON2 (Cmc2_1)", "what_changes": "the guest", "about": "These values are gathered from the members' own records, and the series may have further members that aren't given here. A pair of members is compared in the methods that have both. The methods disagree on it if two put it in opposite orders, each by more than any stated margin, and it's otherwise too close to tell if one is within that margin. Signs are counted likewise. A percentage is null where the mean size is within the margin. Agreement between methods doesn't show that they're right.", "quantities": [{"quantity": "the donor level, at which it stops being positive, in eV below the conduction-band bottom", "methods_and_checks": ["Each member is one guest atom in a supercell at one k-point, corrected for the cell's size, and usually by a larger cell in r²SCAN, which in narrow gaps has four. With VASP its structures were searched for in PBEsol and relaxed in r²SCAN, with rVV10 where that is named. The hybrids HSE06 and DD-RSH-CAM, in our DFT code, start mainly from those and from each other's, and r²SCAN's levels are set against HSE06's band edges, so the three aren't independent. Spin–orbit coupling is left out. Where an element has several sites, members may be on different ones. A value that isn't settled is left out, and the members' own records have further doubts. On 104 measured levels r²SCAN was 14% of the gap off on average, which passed our mark. It missed on 3d metals on a site and in Ge. On 105 measured levels HSE06 was 13% of the gap off on average, which passed our mark. It missed on 3d metals on a site, on interstitials and in Ge. On 98 measured levels DD-RSH-CAM was 16% of the gap off on average, which passed our mark. It missed on 3d metals on a site, on interstitials, in Ge, on single acceptors, on interstitial hydrogen and on 3d metals. The tests of the method as it's run here weren't blind: the calculation, and our rules for which values count, were refined after results on those cases had been seen, though nothing was fitted to them. In earlier blind tests against measurement, all three passed our mark on hydrogen and missed it on single donors, and r²SCAN passed it on 3d metals and missed it on single acceptors. A level in the gap is never negative, so the tally of signs says nothing here."], "members": [{"member": "H", "note": "It is (+1/−1) in each method.", "r²SCAN": 2.81, "HSE06": 2.8, "DD-RSH-CAM": 3.28}, {"member": "Li", "note": "None is counted, though there may be one, in HSE06 and DD-RSH-CAM. It isn't settled in r²SCAN."}, {"member": "B", "note": "It is (+1/−1) in each method. It was also given starting structures that our other runs suggested, which other members may have lacked.", "r²SCAN": 3.16, "HSE06": 3.11, "DD-RSH-CAM": 3.57}, {"member": "C", "note": "It was also given starting structures that our other runs suggested, which other members may have lacked. At a charge of +1, 0 and −1 it has taken one O's site in r²SCAN, so the atom without a site is the host's. At a charge of −2 and −4 it has taken one N's site in r²SCAN, so the atom without a site is the host's.", "r²SCAN": 5.13, "HSE06": 5.27, "DD-RSH-CAM": 5.82}, {"member": "F", "note": "It is (+1/−1) in HSE06 and DD-RSH-CAM.", "r²SCAN": 5.75, "HSE06": 5.54, "DD-RSH-CAM": 6.11}, {"member": "Na", "note": "None is counted, though there may be one, in each method."}, {"member": "Mg", "note": "It is (+2/0) in each method. At a charge of −3 and −4 it has taken one Si's site in r²SCAN, so the atom without a site is the host's.", "r²SCAN": 2.3, "HSE06": 2.3, "DD-RSH-CAM": 2.64}, {"member": "Al", "note": "It was also given starting structures that our other runs suggested, which other members may have lacked. At a charge of +1, 0, −1 and −3 it has taken one Si's site in r²SCAN, so the atom without a site is the host's.", "r²SCAN": 3.01, "HSE06": 3.0, "DD-RSH-CAM": 3.59}, {"member": "P", "note": "It was also given starting structures that our other runs suggested, which other members may have lacked.", "r²SCAN": 4.1, "HSE06": 3.88, "DD-RSH-CAM": 4.48}, {"member": "Cl", "r²SCAN": 5.23, "HSE06": 5.06, "DD-RSH-CAM": 5.6}, {"member": "Ar", "note": "None is counted, though there may be one, in r²SCAN. It isn't settled in HSE06 and DD-RSH-CAM. Its charges are probably the host's."}, {"member": "K", "note": "None is counted, though there may be one, in each method."}, {"member": "Ti", "note": "It is (+1/−1) in r²SCAN and DD-RSH-CAM. It was also given starting structures that our other runs suggested, which other members may have lacked. At a charge of −2 and −3 it has taken one Si's site in r²SCAN, so the atom without a site is the host's.", "r²SCAN": 1.9, "HSE06": 1.89, "DD-RSH-CAM": 2.05}, {"member": "Cr", "note": "It is (+1/−1) in each method.", "r²SCAN": 1.48, "HSE06": 1.45, "DD-RSH-CAM": 1.65}, {"member": "Mn", "note": "It is (+1/−1) in r²SCAN and HSE06.", "r²SCAN": 1.92, "HSE06": 1.83, "DD-RSH-CAM": 2.33}, {"member": "Fe", "note": "It is (+1/−1) in each method.", "r²SCAN": 2.04, "HSE06": 1.84, "DD-RSH-CAM": 2.02}, {"member": "Co", "note": "It is (+1/−1) in HSE06 and DD-RSH-CAM.", "r²SCAN": 2.18, "HSE06": 1.96, "DD-RSH-CAM": 2.06}, {"member": "Ni", "note": "It is (+1/−1) in DD-RSH-CAM. It was also given starting structures that our other runs suggested, which other members may have lacked.", "r²SCAN": 2.85, "HSE06": 2.3, "DD-RSH-CAM": 2.04}, {"member": "Cu", "note": "It is (+1/−1) in each method.", "r²SCAN": 1.94, "HSE06": 1.82, "DD-RSH-CAM": 1.98}, {"member": "Zn", "note": "It was also given starting structures that our other runs suggested, which other members may have lacked. At a charge of −4 it has taken one Si's site in r²SCAN, so the atom without a site is the host's.", "r²SCAN": 3.13, "HSE06": 3.15, "DD-RSH-CAM": 3.55}, {"member": "As", "note": "It was also given starting structures that our other runs suggested, which other members may have lacked.", "r²SCAN": 3.29, "HSE06": 3.27, "DD-RSH-CAM": 3.72}, {"member": "Mo", "note": "It is (+1/−1) in DD-RSH-CAM.", "r²SCAN": 2.62, "HSE06": 2.5, "DD-RSH-CAM": 2.48}, {"member": "Ru", "note": "It is (+1/−1) in DD-RSH-CAM. It was also given starting structures that our other runs suggested, which other members may have lacked.", "r²SCAN": 2.99, "HSE06": 2.92, "DD-RSH-CAM": 2.68}, {"member": "Pd", "r²SCAN": 4.07, "HSE06": 4.1, "DD-RSH-CAM": 4.37}, {"member": "Ag", "note": "It is (+1/−1) in r²SCAN and HSE06.", "r²SCAN": 1.65, "HSE06": 1.63, "DD-RSH-CAM": 1.99}, {"member": "Ta", "note": "It is (+2/0) in r²SCAN. At a charge of −2 it has taken one Si's site in r²SCAN, so the atom without a site is the host's.", "r²SCAN": 3.11, "HSE06": 3.06, "DD-RSH-CAM": 3.05}, {"member": "W", "r²SCAN": 3.48, "HSE06": 3.44, "DD-RSH-CAM": 3.6}, {"member": "Pt", "r²SCAN": 4.1, "HSE06": 4.09, "DD-RSH-CAM": 4.28}, {"member": "Au", "r²SCAN": 3.02, "HSE06": 2.91, "DD-RSH-CAM": 3.32}], "agreement": {"margin": 0.05, "all methods": {"on_each_member's_sign": {"agree": 25, "disagree": 0}, "on_each_pair's_order": {"agree": 258, "disagree": 15, "too_close_to_tell": 27}}, "HSE06 against r²SCAN": {"on_each_member's_sign": {"agree": 25, "disagree": 0}, "on_each_pair's_order": {"agree": 281, "disagree": 2, "too_close_to_tell": 17}, "mean_difference": -0.0856, "mean_absolute_difference_as_percent_of_the_mean_size": 3.3, "mean_absolute_difference_in_changes_between_members_as_percent_of_their_mean_size": 10.4}, "DD-RSH-CAM against r²SCAN": {"on_each_member's_sign": {"agree": 25, "disagree": 0}, "on_each_pair's_order": {"agree": 258, "disagree": 12, "too_close_to_tell": 30}, "mean_difference": 0.2, "mean_absolute_difference_as_percent_of_the_mean_size": 10.3, "mean_absolute_difference_in_changes_between_members_as_percent_of_their_mean_size": 26.8}}}, {"quantity": "the acceptor level, at which it turns negative, in eV above the valence-band top", "methods_and_checks": ["Each member is one guest atom in a supercell at one k-point, corrected for the cell's size, and usually by a larger cell in r²SCAN, which in narrow gaps has four. With VASP its structures were searched for in PBEsol and relaxed in r²SCAN, with rVV10 where that is named. The hybrids HSE06 and DD-RSH-CAM, in our DFT code, start mainly from those and from each other's, and r²SCAN's levels are set against HSE06's band edges, so the three aren't independent. Spin–orbit coupling is left out. Where an element has several sites, members may be on different ones. A value that isn't settled is left out, and the members' own records have further doubts. On 104 measured levels r²SCAN was 14% of the gap off on average, which passed our mark. It missed on 3d metals on a site and in Ge. On 105 measured levels HSE06 was 13% of the gap off on average, which passed our mark. It missed on 3d metals on a site, on interstitials and in Ge. On 98 measured levels DD-RSH-CAM was 16% of the gap off on average, which passed our mark. It missed on 3d metals on a site, on interstitials, in Ge, on single acceptors, on interstitial hydrogen and on 3d metals. The tests of the method as it's run here weren't blind: the calculation, and our rules for which values count, were refined after results on those cases had been seen, though nothing was fitted to them. In earlier blind tests against measurement, all three passed our mark on hydrogen and missed it on single donors, and r²SCAN passed it on 3d metals and missed it on single acceptors. A level in the gap is never negative, so the tally of signs says nothing here."], "members": [{"member": "H", "note": "It is (+1/−1) in each method.", "r²SCAN": 3.81, "HSE06": 3.8, "DD-RSH-CAM": 4.85}, {"member": "Li", "note": "None is counted, though there may be one, in HSE06 and DD-RSH-CAM. It isn't settled in r²SCAN."}, {"member": "B", "note": "It is (+1/−1) in each method. It was also given starting structures that our other runs suggested, which other members may have lacked.", "r²SCAN": 3.46, "HSE06": 3.49, "DD-RSH-CAM": 4.55}, {"member": "C", "note": "It was also given starting structures that our other runs suggested, which other members may have lacked. At a charge of +1, 0 and −1 it has taken one O's site in r²SCAN, so the atom without a site is the host's. At a charge of −2 and −4 it has taken one N's site in r²SCAN, so the atom without a site is the host's.", "r²SCAN": 4.1, "HSE06": 4.19, "DD-RSH-CAM": 5.3}, {"member": "F", "note": "It is (+1/−1) in HSE06 and DD-RSH-CAM.", "r²SCAN": 1.27, "HSE06": 1.05, "DD-RSH-CAM": 2.02}, {"member": "Na", "note": "None is counted, though there may be one, in each method."}, {"member": "Mg", "note": "None is counted, though there may be one, in each method. At a charge of −3 and −4 it has taken one Si's site in r²SCAN, so the atom without a site is the host's."}, {"member": "Al", "note": "It was also given starting structures that our other runs suggested, which other members may have lacked. At a charge of +1, 0, −1 and −3 it has taken one Si's site in r²SCAN, so the atom without a site is the host's.", "r²SCAN": 4.7, "HSE06": 4.61, "DD-RSH-CAM": 5.83}, {"member": "P", "note": "It was also given starting structures that our other runs suggested, which other members may have lacked.", "r²SCAN": 3.47, "HSE06": 3.36, "DD-RSH-CAM": 4.53}, {"member": "Cl", "r²SCAN": 2.02, "HSE06": 1.81, "DD-RSH-CAM": 2.7}, {"member": "Ar", "note": "None is counted, though there may be one, in r²SCAN. It isn't settled in HSE06 and DD-RSH-CAM. Its charges are probably the host's."}, {"member": "K", "note": "None is counted, though there may be one, in each method."}, {"member": "Ti", "note": "It is (+1/−1) in r²SCAN and DD-RSH-CAM. It was also given starting structures that our other runs suggested, which other members may have lacked. At a charge of −2 and −3 it has taken one Si's site in r²SCAN, so the atom without a site is the host's.", "r²SCAN": 4.71, "HSE06": 4.76, "DD-RSH-CAM": 6.08}, {"member": "Cr", "note": "It is (+1/−1) in each method.", "r²SCAN": 5.13, "HSE06": 5.15, "DD-RSH-CAM": 6.48}, {"member": "Mn", "note": "It is (+1/−1) in r²SCAN and HSE06.", "r²SCAN": 4.69, "HSE06": 4.76, "DD-RSH-CAM": 6.17}, {"member": "Fe", "note": "It is (+1/−1) in each method.", "r²SCAN": 4.57, "HSE06": 4.76, "DD-RSH-CAM": 6.1}, {"member": "Co", "note": "It is (+1/−1) in HSE06 and DD-RSH-CAM.", "r²SCAN": 4.48, "HSE06": 4.64, "DD-RSH-CAM": 6.07}, {"member": "Ni", "note": "It is (0/−2) in r²SCAN. It is (+1/−1) in DD-RSH-CAM. It was also given starting structures that our other runs suggested, which other members may have lacked.", "r²SCAN": 4.83, "HSE06": 4.8, "DD-RSH-CAM": 6.09}, {"member": "Cu", "note": "It is (+1/−1) in each method.", "r²SCAN": 4.68, "HSE06": 4.78, "DD-RSH-CAM": 6.15}, {"member": "Zn", "note": "It is (0/−2) in r²SCAN and HSE06. It is (0/−4) in DD-RSH-CAM. It was also given starting structures that our other runs suggested, which other members may have lacked. At a charge of −4 it has taken one Si's site in r²SCAN, so the atom without a site is the host's.", "r²SCAN": 5.79, "HSE06": 5.75, "DD-RSH-CAM": 7.0}, {"member": "As", "note": "It was also given starting structures that our other runs suggested, which other members may have lacked.", "r²SCAN": 3.81, "HSE06": 3.78, "DD-RSH-CAM": 4.79}, {"member": "Mo", "note": "It is (+1/−1) in DD-RSH-CAM.", "r²SCAN": 4.25, "HSE06": 4.19, "DD-RSH-CAM": 5.64}, {"member": "Ru", "note": "It is (+1/−1) in DD-RSH-CAM. It was also given starting structures that our other runs suggested, which other members may have lacked.", "r²SCAN": 4.02, "HSE06": 4.08, "DD-RSH-CAM": 5.45}, {"member": "Pd", "note": "It is (0/−2) in each method.", "r²SCAN": 5.27, "HSE06": 5.31, "DD-RSH-CAM": 6.63}, {"member": "Ag", "note": "It is (+1/−1) in r²SCAN and HSE06.", "r²SCAN": 4.96, "HSE06": 4.97, "DD-RSH-CAM": 6.39}, {"member": "Ta", "note": "At a charge of −2 it has taken one Si's site in r²SCAN, so the atom without a site is the host's.", "r²SCAN": 4.5, "HSE06": 4.4, "DD-RSH-CAM": 5.36}, {"member": "W", "r²SCAN": 4.23, "HSE06": 4.18, "DD-RSH-CAM": 5.27}, {"member": "Pt", "note": "It is (0/−2) in each method.", "r²SCAN": 4.46, "HSE06": 4.48, "DD-RSH-CAM": 5.71}, {"member": "Au", "r²SCAN": 3.99, "HSE06": 4.03, "DD-RSH-CAM": 5.41}], "agreement": {"margin": 0.05, "all methods": {"on_each_member's_sign": {"agree": 24, "disagree": 0}, "on_each_pair's_order": {"agree": 242, "disagree": 10, "too_close_to_tell": 24}}, "HSE06 against r²SCAN": {"on_each_member's_sign": {"agree": 24, "disagree": 0}, "on_each_pair's_order": {"agree": 252, "disagree": 1, "too_close_to_tell": 23}, "mean_difference": -0.00292, "mean_absolute_difference_as_percent_of_the_mean_size": 1.8, "mean_absolute_difference_in_changes_between_members_as_percent_of_their_mean_size": 11.2}, "DD-RSH-CAM against r²SCAN": {"on_each_member's_sign": {"agree": 24, "disagree": 0}, "on_each_pair's_order": {"agree": 244, "disagree": 10, "too_close_to_tell": 22}, "mean_difference": 1.22, "mean_absolute_difference_as_percent_of_the_mean_size": 29.0, "mean_absolute_difference_in_changes_between_members_as_percent_of_their_mean_size": 28.2}}}, {"quantity": "formation energy from the elements at 0 K, with the Fermi level in mid-gap, in eV", "methods_and_checks": ["The guest comes from its element at 0 K, and any atom that it replaces returns to its own, so no compound limits their chemical potentials. The Fermi level is in the middle of HSE06's gap, and each method has its own lowest charge there. The elements have r²SCAN's structures and magnetic orders in each method, but for weak moments and moves worth under 0.05 eV, and any change that r²SCAN found in a larger supercell is added in each. Unless it's noted otherwise, the r²SCAN and rev-vdW-DF2 values are VASP's, shifted by our DFT code's difference from it on single points in r²SCAN. The HSE06 value comes from the same code and supercells as its levels, with no dispersion forces. The rev-vdW-DF2 value comes from single points in VASP on r²SCAN's structures and spins, at each charge within 0.5 eV of the lowest in r²SCAN. HSE06's and rev-vdW-DF2's formation energies haven't been checked against measurements."], "members": [{"member": "H", "r²SCAN": 1.43, "HSE06": 1.45, "rev-vdW-DF2": 1.4}, {"member": "Li", "r²SCAN": -0.76, "HSE06": -0.6, "rev-vdW-DF2": -0.85}, {"member": "B", "note": "It was also given starting structures that our other runs suggested, which other members may have lacked.", "r²SCAN": 4.26, "HSE06": 4.2, "rev-vdW-DF2": 3.71}, {"member": "C", "note": "It was also given starting structures that our other runs suggested, which other members may have lacked. At a charge of +1, 0 and −1 it has taken one O's site in r²SCAN, so the atom without a site is the host's. At a charge of −2 and −4 it has taken one N's site in r²SCAN, so the atom without a site is the host's.", "r²SCAN": 4.66, "HSE06": 4.68, "rev-vdW-DF2": 4.33}, {"member": "F", "r²SCAN": -2.0, "HSE06": -1.85, "rev-vdW-DF2": -2.1}, {"member": "Na", "r²SCAN": -0.62, "HSE06": -0.38, "rev-vdW-DF2": -0.47}, {"member": "Mg", "note": "At a charge of −3 and −4 it has taken one Si's site in r²SCAN, so the atom without a site is the host's.", "r²SCAN": 1.14, "HSE06": 1.45, "rev-vdW-DF2": 0.99}, {"member": "Al", "note": "It was also given starting structures that our other runs suggested, which other members may have lacked. At a charge of +1, 0, −1 and −3 it has taken one Si's site in r²SCAN, so the atom without a site is the host's.", "r²SCAN": 3.53, "HSE06": 3.61, "rev-vdW-DF2": 3.12}, {"member": "P", "note": "The charge in mid-gap is 0 in r²SCAN, 0 in HSE06, −1 in rev-vdW-DF2. It was also given starting structures that our other runs suggested, which other members may have lacked.", "r²SCAN": 4.89, "HSE06": 5.05, "rev-vdW-DF2": 4.53}, {"member": "Cl", "r²SCAN": 1.39, "HSE06": 1.56, "rev-vdW-DF2": 1.11}, {"member": "Ar", "note": "Its charges are probably the host's.", "r²SCAN": 2.44, "HSE06": 2.63, "rev-vdW-DF2": 2.27}, {"member": "K", "r²SCAN": 0.13, "HSE06": 0.46, "rev-vdW-DF2": 0.22}, {"member": "Ti", "note": "HSE06's value rests on elemental Ti, and a hybrid is poorly suited to a metal with partly filled d bands. It was also given starting structures that our other runs suggested, which other members may have lacked. At a charge of −2 and −3 it has taken one Si's site in r²SCAN, so the atom without a site is the host's.", "r²SCAN": 2.35, "HSE06": 2.07, "rev-vdW-DF2": 2.77}, {"member": "Cr", "note": "HSE06's value rests on elemental Cr, and a hybrid is poorly suited to a magnetic metal.", "r²SCAN": 2.63, "HSE06": 2.19, "rev-vdW-DF2": 3.12}, {"member": "Mn", "note": "The charge in mid-gap is +2 in r²SCAN, +2 in HSE06, +1 in rev-vdW-DF2. HSE06's value rests on elemental Mn, and a hybrid is poorly suited to a magnetic metal.", "r²SCAN": 2.7, "HSE06": 2.2, "rev-vdW-DF2": 3.21}, {"member": "Fe", "note": "HSE06's value rests on elemental Fe, and a hybrid is poorly suited to a magnetic metal.", "r²SCAN": 3.45, "HSE06": 2.78, "rev-vdW-DF2": 3.66}, {"member": "Co", "note": "HSE06's value rests on elemental Co, and a hybrid is poorly suited to a magnetic metal.", "r²SCAN": 3.15, "HSE06": 2.31, "rev-vdW-DF2": 3.58}, {"member": "Ni", "note": "The charge in mid-gap is +1 in r²SCAN, +1 in HSE06, 0 in rev-vdW-DF2. HSE06's value rests on elemental Ni, and a hybrid is poorly suited to a magnetic metal. It was also given starting structures that our other runs suggested, which other members may have lacked.", "r²SCAN": 3.19, "HSE06": 2.35, "rev-vdW-DF2": 3.1}, {"member": "Cu", "r²SCAN": 2.66, "HSE06": 2.41, "rev-vdW-DF2": 2.46}, {"member": "Zn", "note": "The charge in mid-gap is +1 in r²SCAN, +1 in HSE06, 0 in rev-vdW-DF2. It was also given starting structures that our other runs suggested, which other members may have lacked. At a charge of −4 it has taken one Si's site in r²SCAN, so the atom without a site is the host's.", "r²SCAN": 3.42, "HSE06": 3.53, "rev-vdW-DF2": 3.15}, {"member": "As", "note": "It was also given starting structures that our other runs suggested, which other members may have lacked.", "r²SCAN": 5.49, "HSE06": 5.54, "rev-vdW-DF2": 4.96}, {"member": "Mo", "note": "HSE06's value rests on elemental Mo, and a hybrid is poorly suited to a metal with partly filled d bands.", "r²SCAN": 5.75, "HSE06": 5.6, "rev-vdW-DF2": 6.37}, {"member": "Ru", "note": "The charge in mid-gap is +1 in r²SCAN, +1 in HSE06, 0 in rev-vdW-DF2. HSE06's value rests on elemental Ru, and a hybrid is poorly suited to a metal with partly filled d bands. It was also given starting structures that our other runs suggested, which other members may have lacked.", "r²SCAN": 5.24, "HSE06": 4.72, "rev-vdW-DF2": 5.29}, {"member": "Pd", "note": "HSE06's value rests on elemental Pd, and a hybrid is poorly suited to a metal with partly filled d bands.", "r²SCAN": 2.95, "HSE06": 2.59, "rev-vdW-DF2": 2.77}, {"member": "Ag", "r²SCAN": 2.51, "HSE06": 2.61, "rev-vdW-DF2": 2.51}, {"member": "Ta", "note": "The charge in mid-gap is +2 in r²SCAN, +2 in HSE06, 0 in rev-vdW-DF2. HSE06's value rests on elemental Ta, and a hybrid is poorly suited to a metal with partly filled d bands. At a charge of −2 it has taken one Si's site in r²SCAN, so the atom without a site is the host's.", "r²SCAN": 6.32, "HSE06": 6.39, "rev-vdW-DF2": 6.2}, {"member": "W", "note": "HSE06's value rests on elemental W, and a hybrid is poorly suited to a metal with partly filled d bands.", "r²SCAN": 7.81, "HSE06": 7.92, "rev-vdW-DF2": 7.35}, {"member": "Pt", "note": "HSE06's value rests on elemental Pt, and a hybrid is poorly suited to a metal with partly filled d bands.", "r²SCAN": 4.49, "HSE06": 4.3, "rev-vdW-DF2": 4.09}, {"member": "Au", "r²SCAN": 4.12, "HSE06": 4.19, "rev-vdW-DF2": 3.93}], "agreement": {"margin": 0.1, "all methods": {"on_each_member's_sign": {"agree": 29, "disagree": 0}, "on_each_pair's_order": {"agree": 355, "disagree": 29, "too_close_to_tell": 22}}, "HSE06 against r²SCAN": {"on_each_member's_sign": {"agree": 29, "disagree": 0}, "on_each_pair's_order": {"agree": 374, "disagree": 13, "too_close_to_tell": 19}, "mean_difference": -0.0952, "mean_absolute_difference_as_percent_of_the_mean_size": 7.8, "mean_absolute_difference_in_changes_between_members_as_percent_of_their_mean_size": 14.8}, "rev-vdW-DF2 against r²SCAN": {"on_each_member's_sign": {"agree": 29, "disagree": 0}, "on_each_pair's_order": {"agree": 375, "disagree": 10, "too_close_to_tell": 21}, "mean_difference": -0.0669, "mean_absolute_difference_as_percent_of_the_mean_size": 8.3, "mean_absolute_difference_in_changes_between_members_as_percent_of_their_mean_size": 14.7}}}, {"quantity": "its charge with the Fermi level in mid-gap", "methods_and_checks": ["Each member is one guest atom in a supercell at one k-point, corrected for the cell's size, and usually by a larger cell in r²SCAN, which in narrow gaps has four. With VASP its structures were searched for in PBEsol and relaxed in r²SCAN, with rVV10 where that is named. The hybrids HSE06 and DD-RSH-CAM, in our DFT code, start mainly from those and from each other's, and r²SCAN's levels are set against HSE06's band edges, so the three aren't independent. Spin–orbit coupling is left out. Where an element has several sites, members may be on different ones. A value that isn't settled is left out, and the members' own records have further doubts. On 104 measured levels r²SCAN was 14% of the gap off on average, which passed our mark. It missed on 3d metals on a site and in Ge. On 105 measured levels HSE06 was 13% of the gap off on average, which passed our mark. It missed on 3d metals on a site, on interstitials and in Ge. On 98 measured levels DD-RSH-CAM was 16% of the gap off on average, which passed our mark. It missed on 3d metals on a site, on interstitials, in Ge, on single acceptors, on interstitial hydrogen and on 3d metals. The tests of the method as it's run here weren't blind: the calculation, and our rules for which values count, were refined after results on those cases had been seen, though nothing was fitted to them. In earlier blind tests against measurement, all three passed our mark on hydrogen and missed it on single donors, and r²SCAN passed it on 3d metals and missed it on single acceptors. In the tallies, a charge of 0 or two equal charges count as too close to tell."], "members": [{"member": "H", "r²SCAN": 1.0, "HSE06": 1.0, "DD-RSH-CAM": 1.0}, {"member": "Li", "r²SCAN": 1.0, "HSE06": 1.0, "DD-RSH-CAM": 1.0}, {"member": "B", "note": "It was also given starting structures that our other runs suggested, which other members may have lacked.", "r²SCAN": 1.0, "HSE06": 1.0, "DD-RSH-CAM": 1.0}, {"member": "C", "note": "It was also given starting structures that our other runs suggested, which other members may have lacked. At a charge of +1, 0 and −1 it has taken one O's site in r²SCAN, so the atom without a site is the host's. At a charge of −2 and −4 it has taken one N's site in r²SCAN, so the atom without a site is the host's.", "r²SCAN": 0.0, "HSE06": 0.0, "DD-RSH-CAM": 0.0}, {"member": "F", "r²SCAN": -1.0, "HSE06": -1.0, "DD-RSH-CAM": -1.0}, {"member": "Na", "r²SCAN": 1.0, "HSE06": 1.0, "DD-RSH-CAM": 1.0}, {"member": "Mg", "note": "At a charge of −3 and −4 it has taken one Si's site in r²SCAN, so the atom without a site is the host's.", "r²SCAN": 2.0, "HSE06": 2.0, "DD-RSH-CAM": 2.0}, {"member": "Al", "note": "It was also given starting structures that our other runs suggested, which other members may have lacked. At a charge of +1, 0, −1 and −3 it has taken one Si's site in r²SCAN, so the atom without a site is the host's.", "r²SCAN": 1.0, "HSE06": 1.0, "DD-RSH-CAM": 1.0}, {"member": "P", "note": "It was also given starting structures that our other runs suggested, which other members may have lacked.", "r²SCAN": 0.0, "HSE06": 0.0, "DD-RSH-CAM": 0.0}, {"member": "Cl", "r²SCAN": -1.0, "HSE06": -1.0, "DD-RSH-CAM": -1.0}, {"member": "Ar", "note": "Its charges are probably the host's.", "r²SCAN": 0.0, "HSE06": 0.0, "DD-RSH-CAM": 0.0}, {"member": "K", "r²SCAN": 1.0, "HSE06": 1.0, "DD-RSH-CAM": 1.0}, {"member": "Ti", "note": "It was also given starting structures that our other runs suggested, which other members may have lacked. At a charge of −2 and −3 it has taken one Si's site in r²SCAN, so the atom without a site is the host's.", "r²SCAN": 2.0, "HSE06": 2.0, "DD-RSH-CAM": 2.0}, {"member": "Cr", "r²SCAN": 1.0, "HSE06": 1.0, "DD-RSH-CAM": 1.0}, {"member": "Mn", "r²SCAN": 2.0, "HSE06": 2.0, "DD-RSH-CAM": 2.0}, {"member": "Fe", "r²SCAN": 1.0, "HSE06": 1.0, "DD-RSH-CAM": 2.0}, {"member": "Co", "r²SCAN": 1.0, "HSE06": 1.0, "DD-RSH-CAM": 1.0}, {"member": "Ni", "note": "It was also given starting structures that our other runs suggested, which other members may have lacked.", "r²SCAN": 1.0, "HSE06": 1.0, "DD-RSH-CAM": 1.0}, {"member": "Cu", "r²SCAN": 1.0, "HSE06": 1.0, "DD-RSH-CAM": 1.0}, {"member": "Zn", "note": "It was also given starting structures that our other runs suggested, which other members may have lacked. At a charge of −4 it has taken one Si's site in r²SCAN, so the atom without a site is the host's.", "r²SCAN": 1.0, "HSE06": 1.0, "DD-RSH-CAM": 1.0}, {"member": "As", "note": "It was also given starting structures that our other runs suggested, which other members may have lacked.", "r²SCAN": 1.0, "HSE06": 1.0, "DD-RSH-CAM": 1.0}, {"member": "Mo", "r²SCAN": 1.0, "HSE06": 1.0, "DD-RSH-CAM": 1.0}, {"member": "Ru", "note": "It was also given starting structures that our other runs suggested, which other members may have lacked.", "r²SCAN": 1.0, "HSE06": 1.0, "DD-RSH-CAM": 1.0}, {"member": "Pd", "r²SCAN": 0.0, "HSE06": 0.0, "DD-RSH-CAM": 0.0}, {"member": "Ag", "r²SCAN": 1.0, "HSE06": 1.0, "DD-RSH-CAM": 1.0}, {"member": "Ta", "note": "At a charge of −2 it has taken one Si's site in r²SCAN, so the atom without a site is the host's.", "r²SCAN": 2.0, "HSE06": 2.0, "DD-RSH-CAM": 2.0}, {"member": "W", "r²SCAN": 0.0, "HSE06": 0.0, "DD-RSH-CAM": 2.0}, {"member": "Pt", "r²SCAN": 0.0, "HSE06": 0.0, "DD-RSH-CAM": 0.0}, {"member": "Au", "r²SCAN": 1.0, "HSE06": 1.0, "DD-RSH-CAM": 1.0}], "agreement": {"all methods": {"on_each_member's_sign": {"agree": 23, "disagree": 0, "too_close_to_tell": 6}, "on_each_pair's_order": {"agree": 223, "disagree": 16, "too_close_to_tell": 167}}, "HSE06 against r²SCAN": {"on_each_member's_sign": {"agree": 23, "disagree": 0, "too_close_to_tell": 6}, "on_each_pair's_order": {"agree": 248, "disagree": 0, "too_close_to_tell": 158}, "mean_difference": 0.0, "mean_absolute_difference_as_percent_of_the_mean_size": 0.0, "mean_absolute_difference_in_changes_between_members_as_percent_of_their_mean_size": 0.0}, "DD-RSH-CAM against r²SCAN": {"on_each_member's_sign": {"agree": 23, "disagree": 0, "too_close_to_tell": 6}, "on_each_pair's_order": {"agree": 223, "disagree": 16, "too_close_to_tell": 167}, "mean_difference": 0.103, "mean_absolute_difference_as_percent_of_the_mean_size": 11.1, "mean_absolute_difference_in_changes_between_members_as_percent_of_their_mean_size": 25.5}}}, {"quantity": "the distance from the guest to its nearest atom at that charge, in Å", "methods_and_checks": ["It is VASP's, in the first supercell, after a search in PBEsol, and wasn't checked against measurement. Each functional relaxes from the last one's structure, and stops once it's predicted to gain under 8 meV more (16 in r²SCAN, after its first step), so distances may be a few hundredths of an Å off its own minimum, or still the last one's."], "members": [{"member": "H", "r²SCAN": 1.05}, {"member": "Li", "r²SCAN": 2.21}, {"member": "B", "note": "It was also given starting structures that our other runs suggested, which other members may have lacked.", "r²SCAN": 1.46}, {"member": "C", "note": "It was also given starting structures that our other runs suggested, which other members may have lacked. At a charge of +1, 0 and −1 it has taken one O's site in r²SCAN, so the atom without a site is the host's. At a charge of −2 and −4 it has taken one N's site in r²SCAN, so the atom without a site is the host's.", "r²SCAN": 1.24}, {"member": "F", "r²SCAN": 1.76}, {"member": "Na", "r²SCAN": 2.27}, {"member": "Mg", "note": "At a charge of −3 and −4 it has taken one Si's site in r²SCAN, so the atom without a site is the host's.", "r²SCAN": 2.15}, {"member": "Al", "note": "It was also given starting structures that our other runs suggested, which other members may have lacked. At a charge of +1, 0, −1 and −3 it has taken one Si's site in r²SCAN, so the atom without a site is the host's.", "r²SCAN": 1.77}, {"member": "P", "note": "It was also given starting structures that our other runs suggested, which other members may have lacked.", "r²SCAN": 1.53}, {"member": "Cl", "r²SCAN": 2.65}, {"member": "Ar", "note": "Its charges are probably the host's.", "r²SCAN": 2.56}, {"member": "K", "r²SCAN": 2.42}, {"member": "Ti", "note": "It was also given starting structures that our other runs suggested, which other members may have lacked. At a charge of −2 and −3 it has taken one Si's site in r²SCAN, so the atom without a site is the host's.", "r²SCAN": 2.18}, {"member": "Cr", "r²SCAN": 2.24}, {"member": "Mn", "r²SCAN": 2.18}, {"member": "Fe", "r²SCAN": 2.2}, {"member": "Co", "r²SCAN": 2.09}, {"member": "Ni", "note": "It was also given starting structures that our other runs suggested, which other members may have lacked.", "r²SCAN": 2.07}, {"member": "Cu", "r²SCAN": 2.11}, {"member": "Zn", "note": "It was also given starting structures that our other runs suggested, which other members may have lacked. At a charge of −4 it has taken one Si's site in r²SCAN, so the atom without a site is the host's.", "r²SCAN": 2.4}, {"member": "As", "note": "It was also given starting structures that our other runs suggested, which other members may have lacked.", "r²SCAN": 2.21}, {"member": "Mo", "r²SCAN": 2.31}, {"member": "Ru", "note": "It was also given starting structures that our other runs suggested, which other members may have lacked.", "r²SCAN": 2.28}, {"member": "Pd", "r²SCAN": 2.46}, {"member": "Ag", "r²SCAN": 2.33}, {"member": "Ta", "note": "At a charge of −2 it has taken one Si's site in r²SCAN, so the atom without a site is the host's.", "r²SCAN": 2.2}, {"member": "W", "r²SCAN": 2.19}, {"member": "Pt", "r²SCAN": 2.1}, {"member": "Au", "r²SCAN": 2.33}]}]}